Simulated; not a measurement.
{"formula": "MgNiPdSn", "space_group": "F-43m", "property": "Bader charges", "method": {"name": "r²SCAN, with Bader's analysis of the density", "program": "our DFT code", "known_error": "In our tests on over 100 crystals, our DFT code's and VASP's mean charges of an element differed by 0.01 e in the median, and by about 0.3 e at most, in perchlorates, where our DFT code's match a calculation with all the electrons."}, "notes": ["A Bader charge is not an oxidation state: in a salt it's usually smaller, and in an alloy it also counts how the atoms share the space.", "Our own script averages the atoms' charges, and gives any maximum of the density on a bond between two like atoms of a non-metal or metalloid to those atoms.", "Electrons between the atoms, as in an electride, count as an atom's unless the density has a maximum there.", "The values leave out spin–orbit coupling."], "structure": {"cell": {"a": 6.294}, "sites": [["Mg", "4a", 0, 0, 0], ["Ni", "4c", 0.25, 0.25, 0.25], ["Pd", "4d", 0.75, 0.75, 0.75], ["Sn", "4b", 0.5, 0.5, 0.5]], "relaxed_in": "r²SCAN", "starting_structure": "a calculated one from the Open Quantum Materials Database"}, "values": {"mean_charges_e": {"Mg": 1.61, "Ni": -0.6, "Pd": -1.12, "Sn": 0.11}, "mean_basin_volumes_Å3": {"Mg": 5.4, "Ni": 16.4, "Pd": 21.0, "Sn": 19.5}}, "ground_state": {"method": "r²SCAN", "program": "our DFT code", "energy_above_hull_meV_per_atom": 57, "magnetic_order": "none"}, "run_times": {"this_property": ["Our DFT code, r²SCAN single point with Bader charges (4 atoms, 15×15×15 k-mesh): 17 s on 4 vCPUs (AMD EPYC)."]}}